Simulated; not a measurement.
{"formula": "VBSe3", "space_group": "R-3", "property": "lattice thermal conductivity", "of": {"temperature_K": 300}, "method": {"name": "the phonons' Boltzmann equation with three-phonon, four-phonon and isotope scattering but none by electrons or spins, and wave-like tunnelling between branches, on forces from r²SCAN+rVV10", "program": "The DFT code, phono3py 4.13 and FourPhonon 1.3, with our own scripts for the force constants", "known_error": "In our test on six metals, against the lattice's part in published calculations that have the electrons' scattering, three came within 15% and three were about 2 to 4 times too high, and four carbides and nitrides that we checked for their high values were 4 to 9 times too high."}, "notes": ["The crystal is taken as perfectly ordered, and any mixing of its elements on one kind of site, as in a solid solution, would usually lower the conductivity, and greatly if their masses differ widely.", "The conductivity is a mean over directions, for the perfect lattice as it is at 0 K, whether or not that survives to this temperature.", "The force constants were fitted to the forces in 142 randomly displaced supercells, without the long-range forces of Born charges, which need a gap.", "Across weak bonds the value is the least sure: in three layered crystals, other random supercells moved it by 11 to 24%, and the ratio of the best direction to the worst by up to 37%.", "The forces are those of the ferromagnetic state that was calculated, at 0 K. Heat that the spins carry is left out, and so is their scattering of phonons. That scattering would lower the lattice's part, above all where the spins are disordered.", "The strongest bonds set the cubic forces' share, which says little of a loosely held atom.", "The carriers' medians are weighted by the heat that each mode carries, and that of the free path needn't be the product of the other two. These medians follow whichever modes still carry the heat, so more scattering can raise them.", "The carriers' speed along a direction is only its part that way, and the figures that name no direction are of the mean.", "Branches are counted from the lowest at each wavevector.", "The phonons' mesh has 1,089 wavevectors, and a listed mode's share of the heat is that of all its equivalent wavevectors together. The modes nearest Γ also stand for the longer waves that the mesh misses, so their shares, and those of the lowest frequencies, depend on the mesh.", "Tunnelling between branches is in the conductivity, and is left out of the shares of the heat and of the medians.", "The heat capacity and the diffusivity too are the vibrations' alone.", "The supercells' electrons are smeared by 0.2 eV, which weakens any anomaly that comes from the Fermi surface.", "Wavevectors q are in the reciprocal axes of the conventional cell.", "The remaining notes are on the crystal's structure and ground state.", "Without a U, r²SCAN+rVV10 can turn an insulating sulfide or selenide with moments into a metal, as r²SCAN did GaV₄S₈ in our tests, though most such metals had no gap in HSE06 either.", "r²SCAN+rVV10 can give a metal moments that are too large, or that the real one lacks, and can choose the wrong order."], "caution": "The crystal's structure or ground state is in some doubt; see the notes after the results.", "structure": {"cell": {"a": 6.017, "c": 17.923}, "sites": [["V", "6c", 0, 0, 0.1669], ["B", "6c", 0, 0, 0.4522], ["Se", "18f", 0.0008, 0.323, 0.5834]], "relaxed_in": "r²SCAN+rVV10", "starting_structure": "a calculated one from the Alexandria database"}, "values": {"conductivity_W_per_m_K": 6.5, "conductivity_by_axis_W_per_m_K": {"a": 8.9, "b": 8.9, "c": 1.8}, "isotopically_pure_conductivity_W_per_m_K": 6.7, "conductivity_in_100_nm_grains_W_per_m_K": 4.4, "conductivity_by_axis_within_one_100_nm_grain_W_per_m_K": {"a": 6.0, "b": 6.0, "c": 0.99}, "frequency_below_which_heat_is_carried_in_100_nm_grains_cm-1": {"50%": 64, "90%": 152}, "percent_of_heat_by_the_lowest_three_branches_in_100_nm_grains": 75, "lattice_thermal_diffusivity_mm2_per_s": 3.4, "isochoric_heat_capacity_MJ_per_m3_K": 1.91, "heat_carriers": {"median_free_path_nm": 39, "median_speed_km_per_s": 2.6, "median_lifetime_ps": 12, "percent_of_heat_capacity_that_carries_half_the_heat": 1.9}, "heat_carriers_along_the_best_direction": {"median_speed_km_per_s": 2.2, "median_lifetime_ps": 11, "percent_of_heat_capacity_that_carries_half_the_heat": 1.3}, "heat_carriers_along_the_worst_direction": {"median_speed_km_per_s": 1.5, "median_lifetime_ps": 32, "percent_of_heat_capacity_that_carries_half_the_heat": 0.22}, "frequency_below_which_heat_is_carried_cm-1": {"50%": 54, "90%": 132}, "percent_of_heat_by_frequency_cm-1": {"0 to 20": 11, "20 to 40": 26, "40 to 60": 19, "60 to 80": 19, "80 to 100": 8, "100 to 120": 5, "120 to 140": 4, "140 to 160": 3, "160 to 180": 4, "over 180": 2}, "percent_of_heat_by_branch": {"1": 26, "2": 25, "3": 31, "4": 3, "5": 1, "6": 1, "7 to 30": 12}, "modes_that_carry_the_most_heat": [{"branch": 3, "at": "q = (1/11, 0, 0)", "equivalent_wavevectors": 6, "frequency_cm-1": 30, "speed_km_per_s": 5.1, "lifetime_ps": 46, "percent_of_heat": 4.0}, {"branch": 2, "at": "q = (1/11, 0, 0)", "equivalent_wavevectors": 6, "frequency_cm-1": 18, "speed_km_per_s": 3.1, "lifetime_ps": 94, "percent_of_heat": 3.0}, {"branch": 3, "at": "q = (0, 1/11, 1/3)", "equivalent_wavevectors": 6, "frequency_cm-1": 33, "speed_km_per_s": 4.6, "lifetime_ps": 33, "percent_of_heat": 2.2}, {"branch": 3, "at": "q = (1/11, 0, 1/3)", "equivalent_wavevectors": 6, "frequency_cm-1": 33, "speed_km_per_s": 4.6, "lifetime_ps": 32, "percent_of_heat": 2.1}, {"branch": 2, "at": "q = (1/11, 0, 1/3)", "equivalent_wavevectors": 6, "frequency_cm-1": 21, "speed_km_per_s": 2.9, "lifetime_ps": 72, "percent_of_heat": 2.0}, {"branch": 2, "at": "q = (0, 1/11, 1/3)", "equivalent_wavevectors": 6, "frequency_cm-1": 20, "speed_km_per_s": 2.9, "lifetime_ps": 71, "percent_of_heat": 1.9}, {"branch": 3, "at": "q = (0, 0, 1/3)", "equivalent_wavevectors": 2, "frequency_cm-1": 18, "speed_km_per_s": 2.8, "lifetime_ps": 150, "percent_of_heat": 1.6}, {"branch": 1, "at": "q = (1/11, 0, 0)", "equivalent_wavevectors": 6, "frequency_cm-1": 10, "speed_km_per_s": 1.8, "lifetime_ps": 92, "percent_of_heat": 1.1}], "heat_capacity_weighted_anharmonic_linewidth_percent_of_frequency": 1.1, "cubic_forces_at_classical_thermal_displacements_percent_of_harmonic": 19, "four_phonon_percent_of_heat_carrying_phonons_scattering": 4, "tunnelling_percent_of_conductivity": 2}, "ground_state": {"method": "r²SCAN+rVV10", "program": "dft", "energy_above_hull_meV_per_atom": 67, "magnetic_order": "ferromagnetic", "kind_of_order_is_decided_in_this_method": false}, "notes_on_the_results": {"notes": ["In r²SCAN+rVV10 the crystal has no gap, or one of under 0.1 eV. Heat that electrons carry, which is most of a good metal's, is left out, and so is their scattering of phonons. In our test, InAs, InSb and black phosphorus, whose calculated gaps are under 0.1 eV, came within 13% of their measured conductivities. Cu, TiC and θ-TaN came within 15% of the lattice's part in published calculations that have that scattering, but W was 4 times as high. Al was about 2 to 3.5 times as high as published even without it. TiN, HfN, TaC and NbC, which were checked for their high values, were 4 to 9 times as high as published lattice parts.", "The conductivity would be 4% higher without four-phonon scattering, and 4% lower in the relaxation-time approximation.", "Our own correction for the longest sound waves, which phono3py's mesh samples poorly, gives 9% of the conductivity.", "The grains' walls are taken to scatter every phonon. The conductivity in grains includes 0.15 W/(m K) of tunnelling, which was calculated again with the walls' scattering added to the modes' widths. The values by axis within one grain include tunnelling.", "By the fitted force constants, the lowest optical mode at Γ is 104 cm⁻¹, with 56% of its kinetic energy on Se and 44% on V; and the lowest mode of the waves that double the cell, at q = (0, 0, 3/2), is 29 cm⁻¹, moving the atoms mostly perpendicular to c, with 79% of its kinetic energy on Se and 18% on V. Under 40 cm⁻¹ the fit can be off by tens of cm⁻¹, and can hide a weak instability. A mode can be low because its atoms are heavy, so these shares needn't show which atom is held most loosely.", "A separate calculation of its harmonic spectrum, by frozen waves, found no imaginary mode at its own wavevectors.", "The remaining notes are on the crystal's structure and ground state.", "The magnetic order is undecided, since the lowest states are too close to rank with confidence."]}, "run_times": {"this_property": ["Drawing of randomly displaced supercells: 2 s on 4 vCPUs (AMD EPYC).", "r²SCAN+rVV10 single point, 146 runs (spin-polarised): from 22 s (30 atoms, 36 k-points) to 4.1 min (50 atoms, 32 k-points) on 16 vCPUs, summing to 3.6 h.", "phono3py and FourPhonon, phonon Boltzmann transport with three-phonon scattering and randomly sampled four-phonon processes, after a fit of force constants to given forces (10 atoms, 1,089 three-phonon q-points): 3.6 min on 16 vCPUs (AMD EPYC).", "Together these used 58 vCPU-hours."]}}